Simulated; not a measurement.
{"formula": "Fe5Cu", "space_group": "Cmmm", "property": "Bader charges", "method": {"name": "r²SCAN, with Bader's analysis of the density", "program": "our DFT code", "known_error": "In our tests on over 100 crystals, our DFT code's and VASP's mean charges of an element differed by 0.01 e in the median, and by about 0.3 e at most, in perchlorates, where our DFT code's match a calculation with all the electrons."}, "notes": ["Sites are numbered by element in the order of the structure's list, and are given only where an element's atoms differ by 0.05 e or more.", "A Bader charge is not an oxidation state: in a salt it's usually smaller, and in an alloy it also counts how the atoms share the space.", "Our own script averages the atoms' charges, and gives any maximum of the density on a bond between two like atoms of a non-metal or metalloid to those atoms.", "Electrons between the atoms, as in an electride, count as an atom's unless the density has a maximum there.", "The remaining notes are on the crystal's structure and ground state.", "r²SCAN puts the magnetic metals Cr, Fe and Co too low in energy beside many of their compounds, so one that has been made can seem unstable, most of all where that element is among its competing phases.", "r²SCAN can give a metal moments that are too large, or that the real one lacks, and can choose the wrong order."], "values": {"mean_charges_e": {"Fe": 0.07, "Cu": -0.35}, "charges_of_unlike_sites_e": {"Fe1": 0.16, "Fe2": 0.11, "Fe3": -0.01}, "mean_basin_volumes_Å3": {"Fe": 11.7, "Cu": 12.3}}, "structure": {"cell": {"a": 4.02, "b": 11.987, "c": 2.929}, "sites": [["Fe", "2a", 0, 0, 0], ["Fe", "4i", 0, 0.3311, 0], ["Fe", "4j", 0, 0.1649, 0.5], ["Cu", "2c", 0.5, 0, 0.5]], "relaxed_in": "r²SCAN", "starting_structure": "a calculated one from the Alexandria database"}, "ground_state": {"method": "r²SCAN", "program": "our DFT code", "energy_above_hull_meV_per_atom": 77, "magnetic_order": "ferromagnetic"}, "run_times": {"this_property": ["Our DFT code, r²SCAN single point with Bader charges (6 atoms, 1,188 k-points, spin-polarised): 3.5 min on 4 vCPUs (Intel Xeon)."]}}